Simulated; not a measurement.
{"material": "amorphous Y₂O₃ on Si₃Ge", "family": "amorphous insulators on silicon, germanium and other cubic channels", "design": {"channel": "Si3Ge", "host": "Y", "guest": null, "share": 0.3, "nitrogen": 0}, "what": "one periodic stack of partly crystallised Y₂O₃ and Si₃Ge(001), with two interfaces", "formula": "Y44Ge24O82Si64", "method": "A stack is periodic, with two abrupt interfaces on Si₃Ge(001), and has no native oxide, interlayer, hydrogen or fixed charge. The insulator has just enough extra anions to take the electrons of the faces' cut bonds. The channel is an unstrained, ordered cell of eight atoms, and not a random alloy. The insulator was melted and quenched between the faces by the learned potential PET-MAD, with every mass set to 25 u, under restraints that keep the channel whole, its back bonds free of anions, the anions apart and the film unpolarised. Then r²SCAN relaxed it for up to about eight steps at one k-point, with the channel's inner planes held, and lined up the two sides by the potentials at their atoms. The insulator's edges are medians over 6 cells of the glass alone, which PET-MAD quenched and r²SCAN relaxed. They are from PBE0 with 1/ε∞ of exact exchange, in one snapshot of PET-MAD's zero-point and 300 K vibrations. The channel's edges are HSE06's at r²SCAN's lattice, with the valence edge raised as spin–orbit coupling raises r²SCAN's. The code is our DFT code, but for the channel's lattice and spin–orbit shift and the glass's ε∞, which are VASP's.", "check_against_measurements": {"summary": "This method failed its check, against internal photoemission from one group on 12 channels and photoemission from seven groups on silicon. Between channels, a change in the insulator's conduction edge over the channel's valence edge was 0.68 eV off (root mean square), where 0.5 was allowed and predicting no change gives 0.70. A change of insulator was 0.69 eV off for electrons, against 0.64, and 0.87 for holes, against 0.92. Without silica, both were about twice as far off as predicting no change. Against internal photoemission, the conduction edges of insulators other than silica lay 0.5 eV too low on silicon, on average, and 0.5 eV too high on germanium. Barriers for holes were 0.7 eV too high on average, and Al₂O₃'s and HfO₂'s on silicon 0.9 to 2.3 eV too high. Nine of the alloy channels weren't compared, SiGe among them. The channel's gap, which the barrier for electrons subtracts, is unchecked, as are the density, the permittivity and the bonds.", "properties": {}}, "caveats": ["The potential feels no long-range field, and it sets where the ions near the interface end up, and so the interface's dipole. Melting eight pairs again in r²SCAN moved their mean barriers by up to 0.7 eV, and the standard errors leave that out.", "A stack has a gap if r²SCAN gives it over 0.3 eV at its one k-point. The others are averaged in, and the mean is unsound if they are the majority.", "By our own rule, a cell is partly crystallised if its cations' strongest Bragg peak is over half a perfect crystal's. Glassy ones have 0.15 to 0.4 of it, and some lie between.", "The hybrid's gaps of these glasses can miss those of real films by about 2 eV either way. Silica's is 9.9 eV against a measured 8.9 (Afanas'ev and Stesmans, 2000)."], "against_photoemission": "This very pair wasn't compared. In the check's Y₂O₃ on Si, the insulator's conduction edge over the channel's valence edge is 0.13 eV below the median of 2 series of measurements (whose values span 0.4 eV), and the barrier for holes is 0.14 eV below the median of 2 series of measurements (whose values span 0.8 eV). This design may miss by another amount.", "this_stack": {"electron_barrier_ev": 1.51, "hole_barrier_ev": 3.038, "r2scan_gap_at_one_k_point_ev": 1.147}, "mean_of_all_stacks": {"electron_barrier_ev": 1.724, "hole_barrier_ev": 2.824, "percent_with_a_gap": 100.0}, "partly_crystallised": true, "strongest_bragg_peak_of_the_cations": 0.587, "mean_atom_of_the_channel_faces": {"bonds_to_insulator_anions": 2.062, "bonds_to_insulator_cations": 0.0, "bonds_along_the_face": 0.0, "share_with_under_four_bonds": 0.0}, "largest_force_left_ev_angstrom": 0.107, "quench_ps": 13.8, "structure_from_learned_potential": {"lattice_angstrom": [[10.99, 0.0, 0.0], [0.0, 10.99, 0.0], [0.0, 0.0, 31.549]], "sites_fractional": [["Si", 0.9726, 0.9825, 0.434], ["Si", 0.2822, 0.2682, 0.4351], ["Si", 0.0293, 0.519, 0.4406], ["Si", 0.2259, 0.7376, 0.44], ["Si", 0.5195, 0.0339, 0.4378], ["Si", 0.7342, 0.2324, 0.4341], ["Si", 0.4742, 0.4846, 0.4409], ["Si", 0.775, 0.7679, 0.4399], ["Ge", 0.1278, 0.3727, 0.3952], ["Si", 0.3844, 0.1313, 0.3905], ["Ge", 0.1203, 0.8727, 0.3931], ["Si", 0.3727, 0.6304, 0.397], ["Ge", 0.6197, 0.3786, 0.3953], ["Si", 0.8725, 0.1257, 0.3908], ["Ge", 0.6207, 0.872, 0.3981], ["Si", 0.8825, 0.6259, 0.3961], ["Si", 0.0006, 0.2501, 0.3494], ["Ge", 0.2507, 0.0016, 0.3495], ["Si", 0.9985, 0.7475, 0.3484], ["Ge", 0.2527, 0.5034, 0.3497], ["Si", 0.5034, 0.2552, 0.3473], ["Ge", 0.7464, 0.9965, 0.3489], ["Si", 0.4986, 0.7492, 0.3513], ["Ge", 0.752, 0.5034, 0.351], ["Si", 0.1236, 0.1264, 0.3048], ["Si", 0.3764, 0.3736, 0.3048], ["Si", 0.1236, 0.6264, 0.3048], ["Si", 0.3764, 0.8736, 0.3048], ["Si", 0.6236, 0.1264, 0.3048], ["Si", 0.8764, 0.3736, 0.3048], ["Si", 0.6236, 0.6264, 0.3048], ["Si", 0.8764, 0.8736, 0.3048], ["Si", 0.9986, 0.0014, 0.2622], ["Si", 0.2514, 0.2486, 0.2622], ["Si", 0.9986, 0.5014, 0.2622], ["Si", 0.2514, 0.7486, 0.2622], ["Si", 0.4986, 0.0014, 0.2622], ["Si", 0.7514, 0.2486, 0.2622], ["Si", 0.4986, 0.5014, 0.2622], ["Si", 0.7514, 0.7486, 0.2622], ["Ge", 0.1236, 0.3736, 0.2187], ["Si", 0.3764, 0.1264, 0.2187], ["Ge", 0.1236, 0.8736, 0.2187], ["Si", 0.3764, 0.6264, 0.2187], ["Ge", 0.6236, 0.3736, 0.2187], ["Si", 0.8764, 0.1264, 0.2187], ["Ge", 0.6236, 0.8736, 0.2187], ["Si", 0.8764, 0.6264, 0.2187], ["Si", 0.9986, 0.2486, 0.1742], ["Ge", 0.2514, 0.0014, 0.1742], ["Si", 0.9986, 0.7486, 0.1742], ["Ge", 0.2514, 0.5014, 0.1742], ["Si", 0.4986, 0.2486, 0.1742], ["Ge", 0.7514, 0.0014, 0.1742], ["Si", 0.4986, 0.7486, 0.1742], ["Ge", 0.7514, 0.5014, 0.1742], ["Si", 0.1236, 0.1264, 0.1306], ["Si", 0.3764, 0.3736, 0.1306], ["Si", 0.1236, 0.6264, 0.1306], ["Si", 0.3764, 0.8736, 0.1306], ["Si", 0.6236, 0.1264, 0.1306], ["Si", 0.8764, 0.3736, 0.1306], ["Si", 0.6236, 0.6264, 0.1306], ["Si", 0.8764, 0.8736, 0.1306], ["Si", 0.9988, 0.0046, 0.0897], ["Si", 0.2523, 0.2461, 0.0852], ["Si", 0.0001, 0.4988, 0.0869], ["Si", 0.2543, 0.7462, 0.0884], ["Si", 0.4937, 0.0063, 0.0857], ["Si", 0.7497, 0.251, 0.0853], ["Si", 0.5083, 0.4921, 0.0871], ["Si", 0.7462, 0.7546, 0.0899], ["Ge", 0.1165, 0.367, 0.0399], ["Si", 0.3904, 0.1421, 0.0383], ["Ge", 0.1304, 0.8819, 0.0486], ["Si", 0.3827, 0.6185, 0.0472], ["Ge", 0.6272, 0.3698, 0.0353], ["Si", 0.8802, 0.1262, 0.0442], ["Ge", 0.619, 0.8728, 0.0439], ["Si", 0.878, 0.6377, 0.0493], ["Si", 0.0058, 0.2278, 0.9941], ["Ge", 0.2364, 0.0167, 0.9991], ["Si", 0.9937, 0.7704, 0.0086], ["Ge", 0.276, 0.4782, 0.0008], ["Si", 0.5056, 0.2767, 0.9757], ["Ge", 0.7764, 0.9756, 0.0016], ["Si", 0.5052, 0.7333, 0.0015], ["Ge", 0.7409, 0.5498, 0.9986], ["Y", 0.536, 0.0311, 0.5496], ["O", 0.293, 0.0731, 0.6776], ["Y", 0.241, 0.738, 0.9275], ["O", 0.8756, 0.957, 0.7571], ["Y", 0.3479, 0.7856, 0.5918], ["O", 0.2137, 0.1738, 0.8823], ["O", 0.1325, 0.2425, 0.6325], ["Y", 0.1765, 0.4762, 0.7507], ["O", 0.7464, 0.3129, 0.611], ["O", 0.5959, 0.2066, 0.6968], ["O", 0.1197, 0.091, 0.5492], ["O", 0.7557, 0.2694, 0.8669], ["Y", 0.6539, 0.1111, 0.9016], ["Y", 0.9262, 0.3002, 0.8264], ["Y", 0.9242, 0.2101, 0.6299], ["Y", 0.0477, 0.5904, 0.8294], ["Y", 0.5252, 0.9603, 0.8177], ["O", 0.4893, 0.1513, 0.9482], ["Y", 0.116, 0.4656, 0.6165], ["O", 0.9959, 0.1142, 0.821], ["O", 0.2321, 0.2012, 0.4775], ["O", 0.4769, 0.1694, 0.8509], ["Y", 0.4353, 0.5744, 0.8173], ["O", 0.2621, 0.8081, 0.4826], ["O", 0.608, 0.6444, 0.9769], ["O", 0.1793, 0.8921, 0.6211], ["O", 0.5619, 0.0924, 0.7669], ["Y", 0.2274, 0.8661, 0.6883], ["O", 0.382, 0.3653, 0.9748], ["O", 0.9297, 0.7441, 0.8079], ["O", 0.0685, 0.718, 0.9688], ["O", 0.3414, 0.9751, 0.56], ["Y", 0.48, 0.0383, 0.7011], ["O", 0.4283, 0.3677, 0.6591], ["Y", 0.281, 0.2759, 0.8269], ["O", 0.8863, 0.8541, 0.9847], ["O", 0.8034, 0.2641, 0.7729], ["O", 0.7349, 0.6921, 0.7505], ["Y", 0.8747, 0.9392, 0.8305], ["O", 0.9851, 0.5416, 0.7528], ["Y", 0.9107, 0.6292, 0.5286], ["O", 0.1268, 0.6295, 0.4517], ["O", 0.3932, 0.6705, 0.884], ["Y", 0.9187, 0.7503, 0.7379], ["O", 0.7262, 0.0802, 0.5417], ["O", 0.6304, 0.1303, 0.448], ["O", 0.5845, 0.4436, 0.792], ["O", 0.7454, 0.5382, 0.5563], ["O", 0.717, 0.4572, 0.6914], ["O", 0.208, 0.3861, 0.5554], ["Y", 0.7966, 0.5204, 0.6278], ["Y", 0.5698, 0.2525, 0.6298], ["O", 0.5892, 0.3545, 0.9391], ["Y", 0.602, 0.6572, 0.5362], ["O", 0.87, 0.4998, 0.8486], ["O", 0.2284, 0.6339, 0.6116], ["O", 0.9518, 0.8135, 0.5488], ["Y", 0.7377, 0.2832, 0.5408], ["Y", 0.9945, 0.7833, 0.6188], ["O", 0.144, 0.9374, 0.7494], ["O", 0.8933, 0.1691, 0.6974], ["O", 0.4566, 0.5828, 0.72], ["O", 0.2311, 0.9594, 0.9437], ["Y", 0.0267, 0.0948, 0.751], ["Y", 0.571, 0.7549, 0.9035], ["Y", 0.2577, 0.8407, 0.7925], ["O", 0.1113, 0.122, 0.9838], ["O", 0.9666, 0.9356, 0.8925], ["Y", 0.0612, 0.0935, 0.9128], ["O", 0.0913, 0.6972, 0.8837], ["Y", 0.6228, 0.2497, 0.8121], ["O", 0.9941, 0.4704, 0.4881], ["Y", 0.7473, 0.4408, 0.903], ["Y", 0.2392, 0.0022, 0.4999], ["O", 0.7477, 0.0297, 0.9513], ["Y", 0.0802, 0.2798, 0.5188], ["Y", 0.3986, 0.418, 0.5396], ["O", 0.543, 0.0557, 0.623], ["O", 0.9567, 0.2513, 0.9465], ["Y", 0.8898, 0.3828, 0.719], ["O", 0.7951, 0.2926, 0.4748], ["O", 0.571, 0.8334, 0.5705], ["O", 0.4561, 0.5771, 0.5783], ["O", 0.2398, 0.6349, 0.7933], ["O", 0.5088, 0.53, 0.489], ["O", 0.4511, 0.0106, 0.4826], ["O", 0.8223, 0.5676, 0.9495], ["Y", 0.5575, 0.7507, 0.7293], ["O", 0.2697, 0.5537, 0.9511], ["O", 0.9724, 0.5875, 0.5924], ["Y", 0.5467, 0.4044, 0.7237], ["O", 0.7443, 0.7068, 0.4858], ["O", 0.3299, 0.9505, 0.8395], ["O", 0.883, 0.9904, 0.6141], ["O", 0.4009, 0.7777, 0.6585], ["O", 0.1115, 0.3936, 0.8189], ["O", 0.6444, 0.9228, 0.6959], ["Y", 0.3668, 0.0558, 0.8992], ["Y", 0.9175, 0.011, 0.5428], ["O", 0.7077, 0.0415, 0.8354], ["O", 0.0293, 0.0355, 0.4775], ["O", 0.7589, 0.7706, 0.8731], ["O", 0.3997, 0.8825, 0.7445], ["O", 0.5377, 0.9441, 0.8899], ["O", 0.0908, 0.2844, 0.735], ["O", 0.6056, 0.5565, 0.8767], ["O", 0.947, 0.4076, 0.6527], ["O", 0.054, 0.769, 0.6865], ["O", 0.372, 0.377, 0.456], ["Y", 0.375, 0.5658, 0.6546], ["O", 0.5449, 0.7477, 0.806], ["Y", 0.7415, 0.0875, 0.7314], ["Y", 0.2265, 0.076, 0.6062], ["Y", 0.2514, 0.2733, 0.6903], ["O", 0.368, 0.4232, 0.8556], ["O", 0.3372, 0.3381, 0.7566], ["Y", 0.6996, 0.8997, 0.6276], ["Y", 0.7364, 0.6398, 0.8179], ["Y", 0.9222, 0.7549, 0.9161], ["O", 0.2107, 0.4736, 0.6811], ["Y", 0.4321, 0.4829, 0.9141], ["O", 0.7975, 0.7299, 0.6385], ["O", 0.9267, 0.236, 0.5574], ["O", 0.4327, 0.7888, 0.9614], ["O", 0.8706, 0.8808, 0.4499], ["O", 0.5218, 0.2673, 0.557]]}, "structure_after_r2scan": {"lattice_angstrom": [[10.99, 0.0, 0.0], [0.0, 10.99, 0.0], [0.0, 0.0, 31.549]], "sites_fractional": [["Si", 0.9691, 0.983, 0.4326], ["Si", 0.2787, 0.267, 0.4338], ["Si", 0.0277, 0.5194, 0.4391], ["Si", 0.2248, 0.736, 0.439], ["Si", 0.5176, 0.0359, 0.4363], ["Si", 0.7344, 0.2297, 0.4333], ["Si", 0.4708, 0.4834, 0.4394], ["Si", 0.7737, 0.7689, 0.4394], ["Ge", 0.1238, 0.3713, 0.3947], ["Si", 0.3836, 0.133, 0.3894], ["Ge", 0.1193, 0.8733, 0.3931], ["Si", 0.3715, 0.63, 0.3964], ["Ge", 0.62, 0.3784, 0.3957], ["Si", 0.8704, 0.1249, 0.3896], ["Ge", 0.6177, 0.8712, 0.3984], ["Si", 0.8814, 0.6275, 0.3959], ["Si", 0.999, 0.2487, 0.3485], ["Ge", 0.2507, 0.0017, 0.3491], ["Si", 0.9984, 0.7475, 0.3481], ["Ge", 0.2514, 0.502, 0.3494], ["Si", 0.5042, 0.2561, 0.3468], ["Ge", 0.7443, 0.9945, 0.3484], ["Si", 0.4977, 0.7484, 0.3506], ["Ge", 0.752, 0.5037, 0.3506], ["Si", 0.1236, 0.1264, 0.3048], ["Si", 0.3764, 0.3736, 0.3048], ["Si", 0.1236, 0.6264, 0.3048], ["Si", 0.3764, 0.8736, 0.3048], ["Si", 0.6236, 0.1264, 0.3048], ["Si", 0.8764, 0.3736, 0.3048], ["Si", 0.6236, 0.6264, 0.3048], ["Si", 0.8764, 0.8736, 0.3048], ["Si", 0.9986, 0.0014, 0.2622], ["Si", 0.2514, 0.2486, 0.2622], ["Si", 0.9986, 0.5014, 0.2622], ["Si", 0.2514, 0.7486, 0.2622], ["Si", 0.4986, 0.0014, 0.2622], ["Si", 0.7514, 0.2486, 0.2622], ["Si", 0.4986, 0.5014, 0.2622], ["Si", 0.7514, 0.7486, 0.2622], ["Ge", 0.1236, 0.3736, 0.2187], ["Si", 0.3764, 0.1264, 0.2187], ["Ge", 0.1236, 0.8736, 0.2187], ["Si", 0.3764, 0.6264, 0.2187], ["Ge", 0.6236, 0.3736, 0.2187], ["Si", 0.8764, 0.1264, 0.2187], ["Ge", 0.6236, 0.8736, 0.2187], ["Si", 0.8764, 0.6264, 0.2187], ["Si", 0.9986, 0.2486, 0.1742], ["Ge", 0.2514, 0.0014, 0.1742], ["Si", 0.9986, 0.7486, 0.1742], ["Ge", 0.2514, 0.5014, 0.1742], ["Si", 0.4986, 0.2486, 0.1742], ["Ge", 0.7514, 0.0014, 0.1742], ["Si", 0.4986, 0.7486, 0.1742], ["Ge", 0.7514, 0.5014, 0.1742], ["Si", 0.1236, 0.1264, 0.1306], ["Si", 0.3764, 0.3736, 0.1306], ["Si", 0.1236, 0.6264, 0.1306], ["Si", 0.3764, 0.8736, 0.1306], ["Si", 0.6236, 0.1264, 0.1306], ["Si", 0.8764, 0.3736, 0.1306], ["Si", 0.6236, 0.6264, 0.1306], ["Si", 0.8764, 0.8736, 0.1306], ["Si", 0.0009, 0.0028, 0.0899], ["Si", 0.2523, 0.2457, 0.085], ["Si", 0.9997, 0.499, 0.0869], ["Si", 0.2547, 0.745, 0.0887], ["Si", 0.4947, 0.0055, 0.0858], ["Si", 0.7492, 0.2512, 0.0853], ["Si", 0.5094, 0.4909, 0.0867], ["Si", 0.7463, 0.7544, 0.0893], ["Ge", 0.1175, 0.3694, 0.0397], ["Si", 0.3918, 0.1405, 0.0378], ["Ge", 0.131, 0.8784, 0.0485], ["Si", 0.3832, 0.6181, 0.0473], ["Ge", 0.629, 0.3696, 0.0335], ["Si", 0.8801, 0.1249, 0.0454], ["Ge", 0.6189, 0.8736, 0.0428], ["Si", 0.8788, 0.6375, 0.0486], ["Si", 0.0085, 0.2245, 0.9966], ["Ge", 0.2383, 0.014, 0.0005], ["Si", 0.9919, 0.7718, 0.008], ["Ge", 0.2773, 0.4785, 0.0011], ["Si", 0.5034, 0.2752, 0.9755], ["Ge", 0.7772, 0.9783, 0.0016], ["Si", 0.5046, 0.7322, 0.0013], ["Ge", 0.7431, 0.5508, 0.9975], ["Y", 0.5279, 0.0274, 0.5474], ["O", 0.2828, 0.0656, 0.677], ["Y", 0.2386, 0.7359, 0.9268], ["O", 0.871, 0.9538, 0.7552], ["Y", 0.3406, 0.7811, 0.5887], ["O", 0.2092, 0.1662, 0.881], ["O", 0.1276, 0.2368, 0.631], ["Y", 0.1709, 0.4687, 0.7491], ["O", 0.7413, 0.305, 0.609], ["O", 0.5878, 0.1991, 0.6947], ["O", 0.1122, 0.084, 0.548], ["O", 0.7528, 0.2667, 0.8649], ["Y", 0.6525, 0.1083, 0.901], ["Y", 0.9215, 0.2976, 0.823], ["Y", 0.9195, 0.2051, 0.6272], ["Y", 0.0473, 0.5855, 0.8287], ["Y", 0.5235, 0.9546, 0.8174], ["O", 0.4881, 0.1506, 0.9468], ["Y", 0.1115, 0.4609, 0.6137], ["O", 0.9917, 0.1127, 0.8157], ["O", 0.2304, 0.1985, 0.4764], ["O", 0.473, 0.1619, 0.8492], ["Y", 0.4354, 0.5666, 0.8167], ["O", 0.2605, 0.8043, 0.4824], ["O", 0.6092, 0.6462, 0.9765], ["O", 0.1727, 0.8857, 0.619], ["O", 0.5593, 0.083, 0.7653], ["Y", 0.2214, 0.8566, 0.6859], ["O", 0.3789, 0.3642, 0.9746], ["O", 0.9307, 0.7432, 0.8082], ["O", 0.0651, 0.7209, 0.9674], ["O", 0.3347, 0.9729, 0.5581], ["Y", 0.4732, 0.0307, 0.6987], ["O", 0.4224, 0.3609, 0.6572], ["Y", 0.2751, 0.2707, 0.826], ["O", 0.885, 0.8562, 0.9843], ["O", 0.7963, 0.2608, 0.77], ["O", 0.737, 0.6936, 0.7499], ["Y", 0.8761, 0.9407, 0.8289], ["O", 0.9804, 0.5361, 0.752], ["Y", 0.905, 0.6236, 0.5266], ["O", 0.1274, 0.6269, 0.4509], ["O", 0.3903, 0.6662, 0.8835], ["Y", 0.9221, 0.7512, 0.7381], ["O", 0.7201, 0.0732, 0.5418], ["O", 0.6296, 0.1295, 0.4486], ["O", 0.5755, 0.4332, 0.7896], ["O", 0.7408, 0.5291, 0.5537], ["O", 0.712, 0.4502, 0.6883], ["O", 0.2009, 0.3783, 0.5528], ["Y", 0.7914, 0.5142, 0.6247], ["Y", 0.5634, 0.2469, 0.6275], ["O", 0.5845, 0.3548, 0.9379], ["Y", 0.5972, 0.6505, 0.5351], ["O", 0.8672, 0.4977, 0.8469], ["O", 0.2262, 0.6257, 0.6082], ["O", 0.9462, 0.8087, 0.5462], ["Y", 0.7317, 0.2759, 0.539], ["Y", 0.9842, 0.7807, 0.6162], ["O", 0.1329, 0.9195, 0.7485], ["O", 0.8885, 0.1633, 0.6947], ["O", 0.4596, 0.5782, 0.716], ["O", 0.2305, 0.9595, 0.9445], ["Y", 0.0237, 0.087, 0.7472], ["Y", 0.568, 0.7506, 0.9031], ["Y", 0.2566, 0.8321, 0.791], ["O", 0.1144, 0.1198, 0.9863], ["O", 0.9665, 0.936, 0.8911], ["Y", 0.0623, 0.0887, 0.9156], ["O", 0.0894, 0.6931, 0.8829], ["Y", 0.6186, 0.242, 0.8103], ["O", 0.9916, 0.4691, 0.4864], ["Y", 0.7418, 0.4388, 0.9011], ["Y", 0.2338, 0.9991, 0.498], ["O", 0.7503, 0.0341, 0.9512], ["Y", 0.0705, 0.274, 0.5148], ["Y", 0.3912, 0.4107, 0.5369], ["O", 0.5341, 0.0506, 0.621], ["O", 0.9602, 0.2466, 0.9488], ["Y", 0.8858, 0.3774, 0.7161], ["O", 0.8009, 0.284, 0.4743], ["O", 0.5599, 0.8283, 0.568], ["O", 0.4538, 0.5665, 0.5767], ["O", 0.2378, 0.6271, 0.7919], ["O", 0.5049, 0.5279, 0.4876], ["O", 0.4459, 0.0096, 0.4804], ["O", 0.8197, 0.5664, 0.9473], ["Y", 0.558, 0.7456, 0.728], ["O", 0.267, 0.5531, 0.9513], ["O", 0.9668, 0.5831, 0.5905], ["Y", 0.5425, 0.3977, 0.7212], ["O", 0.7412, 0.7064, 0.485], ["O", 0.329, 0.9406, 0.8391], ["O", 0.8778, 0.9828, 0.612], ["O", 0.3929, 0.7722, 0.6551], ["O", 0.1078, 0.3884, 0.8174], ["O", 0.6393, 0.9175, 0.693], ["Y", 0.3655, 0.0513, 0.8984], ["Y", 0.9128, 0.0054, 0.5404], ["O", 0.7056, 0.0374, 0.8348], ["O", 0.025, 0.04, 0.4758], ["O", 0.7554, 0.7683, 0.8727], ["O", 0.394, 0.8745, 0.7419], ["O", 0.5368, 0.9402, 0.8896], ["O", 0.0838, 0.2803, 0.7324], ["O", 0.6011, 0.5539, 0.8738], ["O", 0.9424, 0.4021, 0.6499], ["O", 0.0454, 0.762, 0.6831], ["O", 0.3683, 0.3763, 0.4545], ["Y", 0.3723, 0.5599, 0.6515], ["O", 0.5422, 0.7424, 0.8038], ["Y", 0.7357, 0.0819, 0.7285], ["Y", 0.2198, 0.0703, 0.6045], ["Y", 0.2462, 0.269, 0.688], ["O", 0.3641, 0.4169, 0.8549], ["O", 0.3294, 0.3304, 0.7551], ["Y", 0.691, 0.8955, 0.6239], ["Y", 0.7378, 0.6414, 0.8173], ["Y", 0.9211, 0.7539, 0.9147], ["O", 0.2071, 0.4693, 0.6791], ["Y", 0.4263, 0.479, 0.9136], ["O", 0.7848, 0.7239, 0.6322], ["O", 0.9214, 0.2303, 0.5554], ["O", 0.4306, 0.7858, 0.9611], ["O", 0.8663, 0.8841, 0.4502], ["O", 0.5151, 0.2604, 0.555]]}, "definitions": "The barrier for holes is the channel's valence edge less the insulator's, and that for electrons is the insulator's conduction edge less the channel's. By our own rule, the glass's valence edge passes over one filled level for every 20 anions, which in oxides usually puts it 0.2 to 0.7 eV under the highest, and with nitrogen can put it further. Its conduction edge passes over up to as many empty levels that are spread over fewer than ten atoms.", "run_times": ["r²SCAN and HSE06 on the channel's crystal in our DFT code (8 atoms): 120 s on 16 vCPUs (Intel Xeon).", "melt, quench and vibrations of the glass with PET-MAD, 6 runs (100 atoms): 794 to 1,457 s each on 4 vCPUs (AMD EPYC, Intel Xeon).", "r²SCAN relaxation of the glass in our DFT code, 6 runs (100 atoms): 71 to 793 s each on 16 vCPUs (AMD EPYC, Intel Xeon).", "levels of the glass in our DFT code, once with HSE06 and twice with dielectric-dependent PBE0, 6 runs (100 atoms): 268 to 374 s each on 16 vCPUs (AMD EPYC, Intel Xeon).", "melt and quench of the insulator on the channel with PET-MAD, 10 runs (214 atoms): 594 to 1,155 s each on 16 vCPUs (AMD EPYC, Intel Xeon).", "r²SCAN relaxation of the stack in our DFT code, 10 runs (214 atoms): 124 to 294 s each on 16 vCPUs (AMD EPYC, Intel Xeon)."]}